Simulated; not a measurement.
{"formula": "SrLaTa2O3N3", "space_group": "P1", "property": "Pockels effect", "method": {"name": "r²SCAN perturbation theory for χ⁽²⁾, the Raman tensors, the Born charges and the vibrations at Γ, in a clamped cell at 0 K and at low optical frequency", "program": "The DFT code, with our own scripts for combining those by Veithen, Gonze and Ghosez's formula", "known_error": "In our tests on three crystals whose gaps in r²SCAN are under 1.5 eV, CdSe's r was 0.9 times the measured one, GaAs's 1.4 times, and CuCl's had the wrong sign."}, "notes": ["r is in Voigt's notation, with x, y and z along a, b and c. Symmetry gives the entries that aren't listed, and all change sign in the inverted crystal.", "Each largest value is over all polarisations of the light and directions of the field. The field's sense, which isn't given, is the one that makes r positive, and its parts' signs follow that.", "A field E changes the refractive index n by −n³rE/2.", "The electrons' and the ions' parts are given for the six largest entries only.", "The values leave out spin–orbit coupling.", "The remaining notes are on the crystal's structure and ground state.", "The gap in r²SCAN is typically 20 to 30% too narrow, by our tests."], "structure": {"cell": {"a": 5.646, "b": 5.652, "c": 8.292, "alpha": 89.95, "beta": 89.92, "gamma": 89.09}, "sites": [["Sr", "1a", 0, 0, 0], ["Sr", "1a", 0.5019, 0.5237, 0.4972], ["La", "1a", 0.505, 0.4974, 0.9989], ["La", "1a", 1.0023, 0.0331, 0.5009], ["Ta", "1a", 0.0063, 0.5191, 0.755], ["Ta", "1a", 0.4925, 0, 0.7563], ["Ta", "1a", 0.505, 0.0224, 0.2557], ["Ta", "1a", 0.9945, 0.5061, 0.2555], ["O", "1a", 0.1999, 0.2154, 0.7583], ["O", "1a", 0.214, 0.2238, 0.2126], ["O", "1a", 0.2932, 0.7127, 0.2142], ["O", "1a", 0.7055, 0.2941, 0.7195], ["O", "1a", 0.786, 0.8013, 0.7069], ["O", "1a", 0.7949, 0.8043, 0.2647], ["N", "1a", 0.0307, 0.4905, 0.4858], ["N", "1a", 0.2871, 0.7149, 0.7561], ["N", "1a", 0.4413, 0.0126, 0.4845], ["N", "1a", 0.53, 0.0046, 0.9855], ["N", "1a", 0.7158, 0.2934, 0.2516], ["N", "1a", 0.9438, 0.5239, 0.985]], "relaxed_in": "r²SCAN", "starting_structure": "a calculated one from the Materials Project"}, "values": {"largest_r_pm_per_V": 54.5, "largest_n3r_pm_per_V": 1193, "largest_n3r_over_the_permittivity_along_the_field_pm_per_V": 15.9, "of_the_largest_r": {"light_polarised": "at θ = 13° from z and φ = −163° from x", "field": "at θ = 37° from z and φ = −171° from x", "electrons_part_pm_per_V": 3.71, "ions_part_pm_per_V": 50.8, "clamped_permittivity_along_the_field": 126.0, "vibrations_that_give_most": [{"frequency_cm-1": 56, "part_pm_per_V": 17.6, "kinetic_energy": "52% on La, 25% on O and 14% on N"}, {"frequency_cm-1": 63, "part_pm_per_V": 14.6, "kinetic_energy": "35% on O, 32% on La and 22% on N"}]}, "of_the_largest_n3r_over_the_permittivity": {"light_polarised": "along c", "field": "at θ = 9° from z and φ = 11° from x", "refractive_index": 2.786, "r_pm_per_V": 40.2, "electrons_part_pm_per_V": 3.55, "ions_part_pm_per_V": 36.6, "clamped_permittivity_along_the_field": 54.7, "vibrations_that_give_most": [{"frequency_cm-1": 63, "part_pm_per_V": 8.11, "kinetic_energy": "35% on O, 32% on La and 22% on N"}, {"frequency_cm-1": 56, "part_pm_per_V": 5.58, "kinetic_energy": "52% on La, 25% on O and 14% on N"}]}, "r_pm_per_V": {"r33": 44.8, "r31": -26.7, "r42": 18.7, "r23": 16.8, "r51": 15.0, "r13": 12.3, "r22": 10.7, "r62": 9.42, "r61": 5.23, "r12": 5.13, "r41": 3.43, "r32": -2.69, "r53": -1.59, "r52": 1.4, "r21": 1.21, "r11": -0.9, "r63": 0.83, "r43": 0.06}, "electrons_parts_pm_per_V": {"r33": 3.69, "r31": -0.57, "r42": 1.09, "r23": 1.22, "r51": 0.9, "r13": 0.97}, "ions_parts_pm_per_V": {"r33": 41.1, "r31": -26.2, "r42": 17.6, "r23": 15.6, "r51": 14.1, "r13": 11.4}, "refractive_indices_for_light_polarised": {"at θ = 90° from z and φ = 129° from x": 2.466, "at θ = 53° from z and φ = 39° from x": 2.747, "at θ = 37° from z and φ = −141° from x": 2.809}}, "ground_state": {"method": "r²SCAN", "program": "dft", "energy_above_hull_meV_per_atom": 44, "magnetic_order": "none"}, "notes_on_the_results": {"notes": ["The electrons' response keeps r²SCAN's own gap, which is about 1.4 eV on its k-mesh, though a mesh can miss the band edges. The cell is clamped, as above its acoustic resonances, so the part that a piezoelectric strain adds is left out.", "An assumed error of 0.06 eV/Å² in the force constants could change the largest r by about 5.48 pm/V.", "The product n³r is largest for about the same light and field as r."]}, "run_times": {"this_property": ["r²SCAN DFPT Raman tensors and χ⁽²⁾ with their ground state (20 atoms, 48 k-points, 144-point k-mesh for the density and further k-points of its own for the field's response): 5.3 min on 16 vCPUs (AMD EPYC).", "r²SCAN DFPT Γ-point phonons, permittivity and Born charges with their ground state (20 atoms, 90 k-points, further k-points of its own for the field's response): 2.9 min on 16 vCPUs (Intel Xeon).", "r²SCAN DFPT Γ-point phonons with their ground state (20 atoms, 350 k-points): 14 min on 16 vCPUs (Intel Xeon).", "Together these used 5.9 vCPU-hours."]}}